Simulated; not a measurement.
{"molecule": "OsCl", "what": "The cross section and rate for the ionisation of osmium monochloride by electrons, with its polarisability, in the gas", "formula": "ClOs", "about": "Each species is calculated as one molecule in vacuum, in its lowest form found. Molecules are chosen to fill series, and some have never been made.", "series": ["The ions of MCl, in the gas", "The ions of OsX, in the gas", "The ions of OsOₙCl, in the gas", "The ions of OsClₙ, in the gas"], "method": {"structure": "The lowest form found of the neutral, a quartet, from starts that the learned potential OrbMol-v2 proposed. It was relaxed in ωB97X-D3(BJ), in PySCF.", "cross_section": "The binary-encounter-Bethe (BEB) model of Kim and Rudd (Phys. Rev. A 50, 3954), a formula with no fitted constant, on the binding and kinetic energies of Hartree–Fock orbitals from PySCF 2.15.1. Those are in def2-TZVP. The level with the largest share (89%) of the orbital that ωB97X-D3(BJ)'s ion lacks is moved to ωB97M-V's vertical ionisation energy, as is any that lies above that, and the others keep Hartree–Fock's energies, which are often too deep. The rates depend strongly on those levels, so they're rougher than the peak. It's the total over all the ions that a collision gives, but leaves out excitation followed by autoionisation. Orbitals of like energies are listed together. Atoms beyond Ne have that basis uncontracted, and SBKJC core potentials, after Huo and Kim (Chem. Phys. Lett. 319, 576). Ionisation from those cores is left out.", "on_G₀W₀'s_levels": "The same sum, on ωB97X-D3(BJ)'s orbitals in that basis, with their binding energies from PySCF's G₀W₀ (density-fitted, by analytic continuation), and with no level moved. Each estimates a band of the photoelectron spectrum, without spin–orbit coupling, though beyond about 20 eV a real band often breaks up into satellites. Levels that DFT puts deeper than 40 eV only keep DFT's energies, and are marked so. A level's make-up is Löwdin's, in the free atoms' orbitals. Each spin has levels of its own, which only roughly stand for the ion's multiplets.", "dipole_and_polarisability": "ωB97M-V without its VV10 term, in PySCF, with all electrons in x2c-TZVPPall and diffuse functions. The polarisability is the electronic part alone, from the dipole in small static fields."}, "checks_against_measurements": ["On 1 measured peak cross section of a transition metal's compound, BEB on Hartree–Fock's levels is off by 0.30 Å² (2.0%), but that is too few to judge. BEB on G₀W₀'s levels is off by 9.7%.", "The rates, and the cross sections away from the peak, aren't checked.", "On 23 measured first photoelectron bands of transition metals' compounds (mostly closed shells), G₀W₀ is off by a mean of 0.25 eV (2.6%) and at most 0.7 eV, which passes the limit of 5% that was set beforehand. Their deeper levels aren't checked.", "On 16 measured polarisabilities (of hydrides, halides, three metallocenes and OsO4), ωB97M-V is off by a mean of 0.31 Å³ (3.6%), which passes the limit of 6% that was set beforehand, as do its trends. It had no case like this one, so this counts as unchecked."], "vertical_ionisation_energy_eV": {"ωB97M-V": 8.62, "PBE0-D3(BJ)": 8.5, "r²SCAN-D4": 8.65, "B2GP-PLYP-D3(BJ)": 8.61, "CCSD(T)": 8.59}, "Hartree–Fock_orbitals_[binding_eV,kinetic_eV,electrons]": [[7.4, 18.7, 1, "moved to the ionisation energy"], [9.6, 51.6, 1], [10.5, 36.7, 1], [11.2, 39.4, 2], [11.8, 55.2, 1], [12.5, 22.6, 2], [12.7, 56.0, 1], [14.2, 27.4, 1], [14.8, 40.5, 2], [15.4, 36.3, 1], [29.0, 16.0, 2], [59.3, 57.0, 3], [65.7, 55.8, 3], [105.2, 43.1, 1], [109.7, 42.0, 1]], "BEB_cross_section_Å²": {"10 eV": 0.2, "12 eV": 0.725, "15 eV": 2.05, "20 eV": 4.29, "30 eV": 6.91, "50 eV": 8.76, "70 eV": 9.0, "100 eV": 8.63, "200 eV": 6.76, "500 eV": 3.95, "1000 eV": 2.39}, "its_peak": {"eV": 68, "Å²": 9.01}, "BEB_rate_coefficient_for_Maxwellian_electrons_m³_per_s": {"kT = 2 eV": {"value": 3.9e-16, "with_the_methods'_highest_and_lowest_ionisation_energies": [3.9e-16, 4.1e-16]}, "kT = 3 eV": {"value": 2.8e-15, "with_the_methods'_highest_and_lowest_ionisation_energies": [2.8e-15, 2.8e-15]}, "kT = 5 eV": {"value": 1.6e-14, "with_the_methods'_highest_and_lowest_ionisation_energies": [1.6e-14, 1.6e-14]}, "kT = 10 eV": {"value": 7.3e-14, "with_the_methods'_highest_and_lowest_ionisation_energies": [7.3e-14, 7.3e-14]}}, "on_G₀W₀'s_levels": {"G₀W₀_levels_[binding_eV,kinetic_eV,electrons,make-up]": [[7.8, 30.2, 1, "52% Os 6s, 45% Os 5d"], [7.9, 51.1, 1, "100% Os 5d"], [9.2, 34.2, 1, "48% Os 5d, 44% Os 6s"], [9.3, 52.8, 1, "100% Os 5d"], [9.6, 46.6, 2, "61% Os 5d, 38% Cl 3p"], [9.9, 53.8, 1, "100% Os 5d"], [12.0, 23.6, 2, "90% Cl 3p"], [12.9, 31.2, 2, "62% Cl 3p, 38% Os 5d"], [13.5, 29.2, 1, "75% Cl 3p"], [13.9, 31.3, 1, "68% Cl 3p, 23% Os 5d"], [24.8, 16.2, 2, "91% Cl 3s"], [54.6, 57.0, 3, "100% Os 5p", "DFT's"], [57.0, 56.5, 3, "100% Os 5p", "DFT's"], [96.4, 43.4, 2, "100% Os 5s", "DFT's"]], "BEB_cross_section_Å²": {"8 eV": 0.026, "10 eV": 0.598, "12 eV": 1.6, "15 eV": 3.44, "20 eV": 6.04, "30 eV": 9.0, "50 eV": 10.9, "70 eV": 11.1, "100 eV": 10.5, "200 eV": 8.09, "500 eV": 4.66, "1000 eV": 2.81}, "its_peak": {"eV": 64, "Å²": 11.1}, "BEB_rate_coefficient_for_Maxwellian_electrons_m³_per_s": {"kT = 2 eV": 8.2e-16, "kT = 3 eV": 4.9e-15, "kT = 5 eV": 2.4e-14, "kT = 10 eV": 9.9e-14}, "agreement": "Its first level, at 7.84 eV, is 6% below ωB97M-V's vertical ionisation energy without its spin–orbit shift. Its peak is 23% above that on Hartree–Fock's levels, and its rate at kT = 3 eV is 76% above theirs."}, "in_ωB97M-V": {"dipole_moment_D": 2.95, "mean_polarisability_Å³": "It has no value, since the dipole didn't change linearly with the field."}, "atoms_in_ωB97X-D3(BJ)_Å": "Os 0.000 0.000 0.000; Cl -1.269 -1.711 -0.356", "notes_on_the_results": {"doubts": ["The spin–orbit shift, which is only rough for a transition metal's ions, is 0.31 eV for the vertical ionisation energy."]}, "run_times": ["ωB97X-D3(BJ) relaxations of a neutral species, with its vibrations, and its single points in four functionals and with spin–orbit coupling, and its ions at that structure, its Hartree–Fock orbitals and its dipole in small fields, in PySCF (2 atoms): 833 s on 4 vCPUs (AMD EPYC).", "ωB97X-D3(BJ) single points of a neutral and its cation, with the neutral's Hartree–Fock orbitals and G0W0 levels, in PySCF (2 atoms): 39 s on 4 vCPUs (AMD EPYC)."]}